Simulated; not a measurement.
{"material": "amorphous Si₆₉B₃₁ oxynitride with 45% N", "nominal_atomic_percent": {"B": 12.37, "N": 27.04, "O": 33.05, "Si": 27.53}, "how_its_cells_were_made": "The learned potential PET-MAD-S 1.6 cooled 6 melts of about 101 atoms (starting temperature 3800 to 4300 K) at 100 to 120 K/ps, with its pressure corrected to DFT's, to 45% of their starting temperature, and then to 300 K in a few ps. VASP, in r²SCAN+rVV10 without spin, then relaxed each glass's atoms and volume at 0 K. Springs kept the hot anions from pairing. So fast a quench leaves more disorder than a real glass has, and the composition may really crystallise or unmix.", "caution": "Some of these results are doubtful; see the notes after them.", "cell": "Number 3 of 6. One cell's values scatter about the glass's.", "atoms_in_the_cell": {"B": 13, "N": 27, "O": 33, "Si": 27}, "structure": {"method": "A learned potential's quench, last relaxed in r²SCAN+rVV10 by our DFT code.", "cubic_cell_side_angstrom": 10.628, "positions_angstrom": {"B": [[0.46, 8.63, 5.68], [6.29, 0.66, 7.7], [1.02, 8.35, 10.4], [3.7, 7.45, 2.04], [1.79, 9.27, 2.04], [1.85, 8.5, 8.05], [9.11, 2.19, 5.46], [9.17, 9.43, 4.31], [8.3, 2.67, 3.25], [5.05, 6.86, 5.17], [5.98, 6.56, 1.98], [10.17, 1.63, 0.04], [10.56, 3.82, 9.57]], "N": [[1.36, 10.48, 2.75], [3.54, 1.51, 2.56], [3.19, 3.24, 0.44], [0.95, 9.18, 0.92], [4.85, 5.47, 5.57], [9.15, 10.53, 8.46], [4.6, 6.57, 1.85], [8.58, 3.41, 2.2], [6.15, 2.96, 6.14], [0.54, 6.24, 2.42], [7.57, 4.63, 8.1], [0.78, 1.69, 0.78], [9.93, 2.5, 9.52], [5.27, 4.15, 9.41], [2.78, 8.34, 2.51], [8.78, 2.44, 6.85], [3.71, 7.4, 5.1], [0.58, 4.31, 0.17], [9.05, 5.88, 0.67], [0.43, 0.95, 7.21], [0.87, 8.77, 7.06], [10.56, 4.64, 8.36], [9.89, 9.49, 5.55], [8.86, 6.9, 3.9], [8.06, 2.01, 4.43], [1.05, 7.91, 4.59], [9.48, 0.43, 0.49]], "O": [[5.63, 1.06, 4.08], [10.34, 2.0, 4.94], [5.35, 6.64, 8.17], [1.34, 3.6, 2.59], [5.39, 10.43, 8.24], [4.67, 8.6, 9.95], [4.33, 0.55, 10.58], [10.23, 4.67, 4.35], [9.81, 9.03, 3.1], [2.2, 1.55, 4.93], [1.37, 3.36, 6.46], [5.62, 2.26, 1.52], [3.09, 7.95, 7.94], [1.47, 8.96, 9.29], [7.8, 9.4, 4.2], [6.65, 5.33, 1.95], [2.54, 3.96, 8.68], [2.29, 5.15, 4.31], [6.75, 1.77, 8.4], [6.75, 7.68, 2.32], [7.45, 4.83, 4.78], [3.42, 6.1, 9.88], [9.3, 5.91, 6.35], [6.71, 0.4, 6.4], [6.85, 6.44, 10.11], [3.17, 9.96, 4.51], [2.17, 5.75, 6.81], [0.7, 7.02, 10.4], [6.25, 7.43, 4.87], [6.87, 10.25, 10.31], [9.0, 6.81, 8.69], [5.29, 3.6, 3.74], [8.72, 8.53, 10.5]], "Si": [[1.56, 3.18, 1.03], [0.38, 0.12, 1.34], [8.49, 10.09, 10.07], [9.11, 5.42, 7.87], [10.28, 10.01, 7.2], [8.92, 5.51, 4.86], [7.22, 3.06, 7.48], [4.14, 7.32, 9.03], [2.58, 0.62, 3.65], [0.96, 4.89, 3.46], [8.11, 4.85, 1.61], [2.7, 8.43, 4.27], [5.04, 2.17, 3.05], [9.68, 1.58, 8.08], [8.36, 7.0, 10.16], [5.31, 10.1, 9.83], [4.13, 1.87, 0.9], [6.59, 1.53, 5.27], [5.92, 4.27, 5.08], [1.01, 1.91, 5.92], [7.38, 7.87, 3.8], [3.13, 5.83, 5.51], [6.19, 5.41, 8.95], [1.49, 4.49, 7.6], [0.17, 5.86, 0.77], [3.68, 4.4, 9.78], [10.43, 7.52, 3.39]]}}, "density": {"method": "The volume that VASP's r²SCAN+rVV10 gave after the learned potential's quench.", "known_error": "It was 4% from the measured density (root mean square) in 45 oxide glasses and dense films.", "g_per_cm3": 2.5}, "thermal_conductivity": {"method": "Calculated by the harmonic theory of Allen and Feldman, in r²SCAN+rVV10 without spin, by our plane-wave PAW DFT code. That relaxed the cell's atoms again at its volume, to 0.003 eV/Å, and found its force constants by perturbation theory, at 500 eV and Γ. They were interpolated to 4×4×4 wavevectors, with the long-ranged forces of the Born charges. A mode's diffusivity sums its couplings to the others by the heat flux, and we gave that sum's delta function a Gaussian's standard deviation of 1.8 meV, which is four spacings of the lower half of the modes. The modes have Bose–Einstein statistics, and the structure is frozen at every temperature. Anharmonicity, the long free paths of sound waves, any electrons' heat and a film's interfaces are left out.", "known_error": "It usually reads low, and it failed its check on films. For about 55 bulk oxide glasses at room temperature, it gave a median 0.8 of the measured value, and 0.65 to 1.1 for eight in ten. About a quarter of those were measured as diffusivities, which we multiplied by our own heat capacities. For 19 oxide and nitride films the median was 0.8 too, but that range was 0.5 to 1.6, and it predicted the changes between one laboratory's films no better than assuming none. In–Zn and In–Ga–Zn oxides read 0.45 to 0.75, and no oxide of Hf or Zr could be checked. Other temperatures are nearly unchecked, and the cold values can be much lower still, as Si₃N₄'s was at 100 K.", "at_300_k_w_per_m_k": 0.976, "along_x_y_and_z_at_300_k_w_per_m_k": [1.03, 0.91, 0.984], "by_temperature_w_per_m_k": {"100 K": 0.398, "150 K": 0.605, "200 K": 0.762, "250 K": 0.883, "300 K": 0.976, "400 K": 1.11, "500 K": 1.19, "600 K": 1.25}}, "dielectric_response": {"method": "Perturbation theory in r²SCAN+rVV10 by our DFT code, on a shifted 2×2×2 mesh, with the ions' part from the harmonic modes at Γ. One soft mode can dominate that part in a cell.", "known_error": "These weren't themselves checked against measurements. In 356 oxide cells both constants were a median 2% above those of a method in VASP, whose static constant erred by about 25% against measured oxides. That one was 1.6 to 1.8 times too high for five of nine films with much La or Zr, and only 0.4 to 0.6 of the four highest measured constants, those of Nb₂O₅, SrTa₂O₆, LaLuO₃ and a bismuth borate.", "electronic_dielectric_constant": 2.93, "static_dielectric_constant": 5.25, "mean_born_charges_e": {"B": 2.07, "N": -2.09, "O": -1.75, "Si": 3.24}}, "notes_on_the_results": {"caution": ["In this cell, as last relaxed in r²SCAN+rVV10 by our DFT code, boron has only two neighbours within 2 Å at 2 of 13 sites. The learned potential's fast quench often leaves such atoms, which a real glass needn't have. In r²SCAN+rVV10, cells with them typically have a harmonic mode at 1,800 to 2,100 cm⁻¹, which cells without them lack."]}, "run_times": ["r²SCAN+rVV10 relaxation, perturbation theory with a field and Allen–Feldman sums in our DFT code (100 atoms): 414 s on 16 vCPUs (AMD EPYC)."]}